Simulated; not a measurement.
{"formula": "Sc2Ti2Sn2N", "space_group": "I4/mmm", "property": "Mössbauer parameters", "of": {"nucleus": "119Sn"}, "method": {"name": "r²SCAN", "program": "dft", "known_error": "In our tests its isomer shifts missed 27 measured ones by 0.12 mm/s on average, and its splittings were typically a quarter off, and too large for tin(II)."}, "notes": ["The parameters are for atoms at rest. Velocities are for the γ ray of 23.87 keV. The splitting has the sign of eQVzz, for the excited level's tabulated quadrupole moment Q of −132 mb (Stone, IAEA, INDC(NDS)-0833, 2021).", "The hyperfine field rests on the calculated magnetic order, leaves out its orbital and dipolar parts, and isn't given as a value. At Sb in Pd₂MnSb it was 15% too large (Phys. Rev. C 13, OSTI 7362589).", "The isomer shift is against CaSnO₃ or SnO₂, from the density at the nucleus by a straight line that is fitted to the measured shifts of 27 sites. How well it ranks similar crystals hasn't been tested.", "Spin–orbit coupling is left out, which can move the gradients at and beside Sn. In our tests it moved some heavy elements' by next to nothing, and Bi's in Bi₂Se₃ by over half.", "The gradients are those of the magnetic state, whose order, uneven filling of the orbitals or slight distortion can give a site a gradient or an asymmetry that the structure's symmetry forbids."], "caution": "The crystal's structure or ground state is in some doubt; see the notes after the results.", "values": {"sites": {"Sn": {"isomer_shift_mm_per_s": 1.8, "quadrupole_splitting_mm_per_s": 0.18, "Vzz_1e21_V_per_m2": -2.23, "asymmetry": 0.09, "Vzz_axis": "along c (towards a neighbouring Sc)", "contact_hyperfine_field_T": null}}}, "structure": {"cell": {"a": 4.178, "c": 14.817}, "sites": [["Sc", "4e", 0, 0, 0.154], ["Ti", "4c", 0, 0.5, 0], ["Sn", "4e", 0, 0, 0.3584], ["N", "2a", 0, 0, 0]], "relaxed_in": "r²SCAN", "starting_structure": "a calculated one from the Alexandria database"}, "ground_state": {"method": "r²SCAN", "program": "dft", "energy_above_hull_meV_per_atom": 0, "magnetic_order": "antiferromagnetic"}, "notes_on_the_results": {"notes": ["At Sn the calculation gives a contact hyperfine field of size 0.4 T.", "By Löwdin's projections, Sn's valence shell holds 1.43 s and 3.38 p electrons, of which the p orbital along the axis of Vzz holds 1.17 electrons, and the two across it 1.11 each on average. These counts move charge from anions to cations, so they compare only between sites with like neighbours, and to about 0.03 electron. In our tests an imbalance of under 0.2 electron followed the gradient poorly. In a few test crystals an s electron was worth about +3.6 mm/s of shift, and a p electron −0.4.", "The remaining notes are on the crystal's structure and ground state.", "Only some starts reach its moments, and DFT often gives such a metal moments that the real one lacks, so this one's may not be real."]}, "run_times": {"this_property": ["r²SCAN single point with electric field gradients, 2 runs (14 atoms, spin-polarised): 48 s (392 k-points) and 82 s (864 k-points) on 16 vCPUs (AMD EPYC).", "r²SCAN single point (14 atoms, 400 k-points, spin-polarised): 52 s on 16 vCPUs (AMD EPYC).", "Together these used 49 vCPU-minutes."]}}